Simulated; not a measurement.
{"property": "hyperfine couplings of a paramagnetic defect, as ESR and ENDOR would see them", "host": "rock-salt MgO", "formula": "MgO", "defect": "C on a site of O", "symbol": "C_O", "charge": 3, "spin_S": "1/2", "method": "Every coupling is calculated by DFT, and not measured, in the plane-wave PAW program VASP 6.6.1 (a patched build), with the tensors as in Szász, Hornos, Marsman and Gali (Phys. Rev. B 88, 075202). Each is under its method's name: the screened hybrid HSE06; DD-PBE0, an unscreened hybrid with a share of 1/ε∞ = 0.333 of exact exchange (with ε∞ from r²SCAN in our DFT code); the meta-GGA r²SCAN; or the GGA PBEsol. With less exact exchange a trapped carrier tends to spread further. The cell has 160 sites, on r²SCAN's lattice from our DFT code, with the Γ point alone, a cutoff of 405 eV and the PAW files C, Mg_pv and O. The starting structure and the spin came from an earlier search over sites, shapes and spins, in r²SCAN and HSE06 in our DFT code. HSE06 relaxed it at that spin, aiming at forces under 0.05 eV/Å. Each method was then made self-consistent at that one structure and spin, from HSE06's orbitals. The contact term includes VASP's perturbative term for the core's polarisation at C and O, which VASP finds with a GGA's potential in every method. It leaves out the frozen core's polarisation at Mg. The calculation is scalar-relativistic, with no spin–orbit coupling, and so has no g shift and no orbital term. It has no vibrations either. Nuclear spins, moments and abundances are from EasySpin's table, after Stone (IAEA INDC(NDS)-0658 and 0650).", "lab_check": "For nuclei other than transition-metal guests' own, the method passed its check against 73 measured couplings of 45 centres: HSE06's median error in a coupling's size was 7%, with 65 within 30%. DD-PBE0's was 7%, r²SCAN's 10% and PBEsol's 19%. HSE06's median error in 16 measured quadrupole couplings' sizes was 8%, and 58 of 71 centres had the point group of their source's model. Signs weren't checked, and many of the measured values were read from abstracts or from others' tables. Another 8 measured centres have no finished calculation.", "known_error": "In tests in HSE06 on a few centres, the largest coupling of the atom with the most spin changed by up to 7% in a cell twice as large (5 centres, in SiC, AlN, Si₃N₄ and HfO₂), by up to 3% with a higher cutoff and finer grids (9 centres), and by under 1% when relaxed further (10). In the first two of those tests, weaker couplings changed by up to 11% and 6%. All of those were at the Γ point. For five more centres in smaller cells of InGaZnO₄, In₂O₃ and ZnO, three of them at a mean-value point, the higher cutoff and finer grids changed none by over 4%. In narrower gaps the spin reaches further, and the errors are larger: for Se⁺ in Si, in PBEsol, 512 sites on a mesh changed the nearest Si's coupling by about 20%, and a weaker one by over a factor of two. Each PAW file was tested on a few small radicals or free ions, against all-electron X2C in PySCF in the same functional, with the coupling's operator by our own code. Each isotope below has VASP's error in a for the worst test with s-like spin, and for the worst with pure p or d spin, whose a comes from polarisation alone, where there was such a test. Those errors are percentages of the all-electron HSE06 value, and a positive one lies on the side away from zero. With p or d spin, much of r²SCAN's and PBEsol's difference from HSE06 in a is this error in the core's treatment, so b and the atoms' spins compare the functionals more fairly. The field gradients weren't tested in that way. Quadrupole couplings of B, Zn, Ga, Ge and In may be somewhat off. Searching 47 defects again, with three times the random moves, found a state that was over 0.1 eV lower at 5 of their 154 stable charges (3%), all in oxides.", "definitions": "Couplings are for H = S·A·I, with the state's whole spin S, and include the sign of the isotope's magnetic moment. The isotropic part a is the contact term. The axial part b is half of the dipolar principal value of largest size, so an axial tensor has a + 2b along its axis and a − b across it. At g = 2, 28.0 MHz splits a line by 1 mT. Vzz is the electric field gradient's principal value of largest size, and η is |Vxx − Vyy|/|Vzz|. In the methods other than HSE06, b and Vzz are from the principal values whose axes lie nearest to HSE06's. An atom's spin is the net spin, in electrons, of all the space that is nearer to it than to any other atom, so a vacancy's is shared among its neighbours. The parts by angular momentum are those within its PAW sphere, which misses much of a diffuse orbital and can take in some of a neighbour's. Places are in Å from the defect's middle. They and the axes are in the Cartesian frame of the primitive cell below. A small v is a vacancy.", "notes": ["In the search this charge was never the lowest, at any Fermi level in the gap, so it would be seen only out of equilibrium, as after light or irradiation."], "structure_in_HSE06": {"in_words": "One C lies between the sites, with 2 O at 1.43 Å and 4 Mg at 1.97 to 2.40 Å. A 6-fold site of O is empty, 1.52 Å from the C.", "atoms_as_element_x_y_z_spin": ["C 0.33 0.33 0.60 0.62", "O -0.17 1.47 1.31 0.10", "O 1.47 -0.17 1.32 0.10", "Mg -0.71 -0.71 1.90 0.06", "Mg -0.29 1.94 -0.74 0.01", "Mg 1.94 -0.30 -0.74 0.01", "Mg -2.58 -0.33 -0.58 0.00", "Mg -0.33 -2.59 -0.58 0.00", "Mg -0.32 -0.33 -2.88 0.00", "Mg 1.91 1.91 1.50 0.00", "O 1.85 1.85 -0.65 0.06", "O -2.37 -0.33 -2.64 0.00", "O -2.37 1.72 -0.58 0.00", "O 1.72 -2.37 -0.58 0.00", "O -0.32 -2.38 -2.64 0.00", "O -2.38 -2.39 -0.57 0.00"]}, "spin_on_all_atoms_by_element": {"HSE06": {"C": 0.62, "Mg": 0.1, "O": 0.28}, "DD-PBE0": {"C": 0.63, "Mg": 0.1, "O": 0.27}, "r²SCAN": {"C": 0.62, "Mg": 0.1, "O": 0.28}, "PBEsol": {"C": 0.57, "Mg": 0.12, "O": 0.31}}, "isotopes": {"¹³C": {"I": "1/2", "γ/2π_MHz/T": 10.708, "natural_abundance_percent": 1.07, "tests_on_radicals": {"with s-like spin": {"all_electron_a_in_HSE06_MHz": 288, "VASP's_error_percent": {"HSE06": 1, "r²SCAN": 9, "PBEsol": 5}}, "with pure p spin": {"all_electron_a_in_HSE06_MHz": 83.2, "VASP's_error_percent": {"HSE06": 5, "r²SCAN": 40, "PBEsol": 19}}, "VASP's_error_in_b_in_HSE06_percent": 3}}, "¹⁷O": {"I": "5/2", "γ/2π_MHz/T": -5.774, "Q_barn": -0.0256, "natural_abundance_percent": 0.038, "tests_on_radicals": {"with s-like spin": {"all_electron_a_in_HSE06_MHz": -275, "VASP's_error_percent": {"HSE06": 3, "r²SCAN": 15, "PBEsol": 6}}, "with pure p spin": {"all_electron_a_in_HSE06_MHz": -58.8, "VASP's_error_percent": {"HSE06": 5, "r²SCAN": 69, "PBEsol": 19}}, "VASP's_error_in_b_in_HSE06_percent": 2}}, "²⁵Mg": {"I": "5/2", "γ/2π_MHz/T": -2.608, "Q_barn": 0.199, "natural_abundance_percent": 10.0, "tests_on_radicals": {"with s-like spin": {"all_electron_a_in_HSE06_MHz": -177, "VASP's_error_percent": {"HSE06": 0, "r²SCAN": -6, "PBEsol": 0}}, "VASP's_error_in_b_in_HSE06_percent": 1}}}, "about_the_shells": "No symmetry was imposed on the runs. The approximate point group has those of the crystal's operations that keep the nearby atoms within 0.07 Å (0.2 Å in a flexible network, if its bonds match), and the main spins and their couplings within 15%, in HSE06 or on a mesh if one was run. Spins and tensors are averaged over it, since the supercell and its k-point often have less symmetry than the defect. Where they split like nuclei by more than that, the group found is too low. A shell is the nuclei of one element that lie about as far from the defect's middle and whose principal values match within about 5% of the largest, by symmetry or by chance. Its values are their mean, and its place, neighbours and axis are those of one of them. Only the defect's own atoms, those with the most spin and the most strongly coupled are given, and none that lies nearly as close to the defect's image in the next cell. The values are for one frozen structure, whose spin can be gathered on fewer atoms than ESR finds. A real centre that hops or tunnels between like distortions shows their average, and one on another of the host's sites may differ.", "approximate_point_group": "Cs", "shells": [{"nucleus": "¹³C", "count": 1, "role": "the defect's own and the one with the most spin in HSE06", "place_Å": "0.33 0.33 0.60", "neighbours": "2 O at 1.43 Å and 4 Mg at 1.97 to 2.40 Å", "spin_on_each_atom": {"HSE06": 0.619, "DD-PBE0": 0.632, "r²SCAN": 0.62, "PBEsol": 0.573}, "spin_in_its_sphere_in_HSE06": {"s": 0.029, "p": 0.384}, "isotropic_a_MHz": {"HSE06": 115, "DD-PBE0": 128, "r²SCAN": 167, "PBEsol": 75.5}, "core's_part_of_a_in_HSE06_MHz": -86.5, "axial_b_MHz": {"HSE06": 75.9, "DD-PBE0": 77.2, "r²SCAN": 79.3, "PBEsol": 69.0}, "principal_values_in_HSE06_MHz": [266, 39.7, 37.7], "axis_of_b_in_HSE06": "0.58 0.58 -0.57"}, {"nucleus": "¹⁷O", "count": 2, "place_Å": "-0.17 1.47 1.31", "from_the_nearest_atom_with_the_most_spin_Å": 1.43, "neighbours": "1 C at 1.43 Å and 5 Mg at 2.11 to 2.41 Å", "spin_on_each_atom": {"HSE06": 0.099, "DD-PBE0": 0.097, "r²SCAN": 0.099, "PBEsol": 0.104}, "spin_in_its_sphere_in_HSE06": {"s": 0.002, "p": 0.071}, "isotropic_a_MHz": {"HSE06": -14.7, "DD-PBE0": -16.8, "r²SCAN": -24.3, "PBEsol": -6.27}, "core's_part_of_a_in_HSE06_MHz": 13.3, "axial_b_MHz": {"HSE06": -18.1, "DD-PBE0": -18.1, "r²SCAN": -17.3, "PBEsol": -17.7}, "principal_values_in_HSE06_MHz": [-50.8, 4.58, 2.2], "axis_of_b_in_HSE06": "0.55 0.64 -0.53", "quadrupole_coupling_eQVzz/h_MHz": {"HSE06": -8.28, "DD-PBE0": -8.4, "r²SCAN": -8.3, "PBEsol": -7.75}, "η_in_HSE06": 0.33}, {"nucleus": "¹⁷O", "count": 1, "place_Å": "1.85 1.85 -0.65", "from_the_nearest_atom_with_the_most_spin_Å": 2.48, "neighbours": "6 Mg at 2.07 to 2.15 Å", "spin_on_each_atom": {"HSE06": 0.055, "DD-PBE0": 0.053, "r²SCAN": 0.059, "PBEsol": 0.065}, "spin_in_its_sphere_in_HSE06": {"s": 0.003, "p": 0.045}, "isotropic_a_MHz": {"HSE06": -27.0, "DD-PBE0": -28.1, "r²SCAN": -30.7, "PBEsol": -22.9}, "core's_part_of_a_in_HSE06_MHz": 7.33, "axial_b_MHz": {"HSE06": -9.39, "DD-PBE0": -9.1, "r²SCAN": -10.1, "PBEsol": -10.4}, "principal_values_in_HSE06_MHz": [-45.8, -17.6, -17.6], "axis_of_b_in_HSE06": "0.69 0.69 -0.22", "quadrupole_coupling_eQVzz/h_MHz": {"HSE06": 0.77, "DD-PBE0": 0.82, "r²SCAN": 0.74, "PBEsol": 0.58}, "η_in_HSE06": 0.07}, {"nucleus": "²⁵Mg", "count": 1, "place_Å": "-0.71 -0.71 1.90", "from_the_nearest_atom_with_the_most_spin_Å": 1.97, "neighbours": "5 O at 1.88 to 2.32 Å and 1 C at 1.97 Å", "spin_on_each_atom": {"HSE06": 0.064, "DD-PBE0": 0.064, "r²SCAN": 0.062, "PBEsol": 0.063}, "spin_in_its_sphere_in_HSE06": {"s": 0.012, "p": 0.017, "d": 0.011}, "isotropic_a_MHz": {"HSE06": -28.1, "DD-PBE0": -28.4, "r²SCAN": -26.7, "PBEsol": -28.1}, "axial_b_MHz": {"HSE06": -3.37, "DD-PBE0": -3.42, "r²SCAN": -3.46, "PBEsol": -3.09}, "principal_values_in_HSE06_MHz": [-34.9, -24.8, -24.8], "axis_of_b_in_HSE06": "-0.42 -0.42 0.80", "quadrupole_coupling_eQVzz/h_MHz": {"HSE06": 9.81, "DD-PBE0": 9.95, "r²SCAN": 9.93, "PBEsol": 9.29}, "η_in_HSE06": 0.52}, {"nucleus": "¹⁷O", "count": 2, "place_Å": "-0.36 -2.54 1.52", "from_the_nearest_atom_with_the_most_spin_Å": 3.09, "neighbours": "6 Mg at 1.90 to 2.20 Å", "spin_on_each_atom": {"HSE06": 0.007, "DD-PBE0": 0.007, "r²SCAN": 0.008, "PBEsol": 0.009}, "spin_in_its_sphere_in_HSE06": {"p": 0.006}, "isotropic_a_MHz": {"HSE06": -2.42, "DD-PBE0": -2.41, "r²SCAN": -2.78, "PBEsol": -2.43}, "core's_part_of_a_in_HSE06_MHz": 0.94, "axial_b_MHz": {"HSE06": -1.45, "DD-PBE0": -1.42, "r²SCAN": -1.57, "PBEsol": -1.57}, "principal_values_in_HSE06_MHz": [-5.33, -1.03, -0.9], "axis_of_b_in_HSE06": "-0.14 0.84 -0.52", "quadrupole_coupling_eQVzz/h_MHz": {"HSE06": 0.69, "DD-PBE0": 0.69, "r²SCAN": 0.69, "PBEsol": 0.67}, "η_in_HSE06": 0.58}, {"nucleus": "¹⁷O", "count": 2, "place_Å": "1.76 3.89 1.50", "from_the_nearest_atom_with_the_most_spin_Å": 3.94, "neighbours": "6 Mg at 1.99 to 2.15 Å", "spin_on_each_atom": {"HSE06": 0.002, "DD-PBE0": 0.002, "r²SCAN": 0.002, "PBEsol": 0.003}, "spin_in_its_sphere_in_HSE06": {"p": 0.001}, "isotropic_a_MHz": {"HSE06": -0.88, "DD-PBE0": -0.84, "r²SCAN": -1.15, "PBEsol": -1.05}, "core's_part_of_a_in_HSE06_MHz": 0.24, "axial_b_MHz": {"HSE06": -0.44, "DD-PBE0": -0.42, "r²SCAN": -0.49, "PBEsol": -0.53}, "principal_values_in_HSE06_MHz": [-1.76, -0.49, -0.39], "axis_of_b_in_HSE06": "0.67 0.75 0.00", "quadrupole_coupling_eQVzz/h_MHz": {"HSE06": -0.42, "DD-PBE0": -0.42, "r²SCAN": -0.43, "PBEsol": -0.42}, "η_in_HSE06": 0.53}, {"nucleus": "²⁵Mg", "count": 1, "place_Å": "1.91 1.91 1.50", "from_the_nearest_atom_with_the_most_spin_Å": 2.4, "neighbours": "6 O at 1.99 to 2.15 Å and 1 C at 2.40 Å", "spin_on_each_atom": {"HSE06": 0.003, "DD-PBE0": 0.002, "r²SCAN": 0.002, "PBEsol": 0.004}, "isotropic_a_MHz": {"HSE06": -1.13, "DD-PBE0": -0.93, "r²SCAN": -1.16, "PBEsol": -1.93}, "axial_b_MHz": {"HSE06": -0.24, "DD-PBE0": -0.24, "r²SCAN": -0.23, "PBEsol": -0.26}, "principal_values_in_HSE06_MHz": [-1.61, -0.89, -0.89], "axis_of_b_in_HSE06": "0.66 0.66 0.35", "quadrupole_coupling_eQVzz/h_MHz": {"HSE06": 1.7, "DD-PBE0": 1.71, "r²SCAN": 1.92, "PBEsol": 1.79}, "η_in_HSE06": 0.65}, {"nucleus": "²⁵Mg", "count": 2, "place_Å": "1.94 -0.30 -0.74", "from_the_nearest_atom_with_the_most_spin_Å": 2.19, "neighbours": "5 O at 1.96 to 2.15 Å and 1 C at 2.19 Å", "spin_on_each_atom": {"HSE06": 0.012, "DD-PBE0": 0.011, "r²SCAN": 0.011, "PBEsol": 0.014}, "spin_in_its_sphere_in_HSE06": {"p": 0.002, "d": 0.002}, "isotropic_a_MHz": {"HSE06": 0.12, "DD-PBE0": 0.23, "r²SCAN": 0.19, "PBEsol": -0.57}, "axial_b_MHz": {"HSE06": -0.62, "DD-PBE0": -0.62, "r²SCAN": -0.6, "PBEsol": -0.57}, "principal_values_in_HSE06_MHz": [-1.12, 0.85, 0.63], "axis_of_b_in_HSE06": "0.90 -0.33 -0.30", "quadrupole_coupling_eQVzz/h_MHz": {"HSE06": 2.31, "DD-PBE0": 2.29, "r²SCAN": 2.3, "PBEsol": 2.18}, "η_in_HSE06": 0.9}], "agreement_between_methods": {"about": "Each is against HSE06. The overlap is 1 − Σ|s − s′|/Σ(|s| + |s′|) over all atoms, and is 1 where their spins are the same. The counts and the mean are over the shells above that have a principal value of 5 MHz or more in HSE06, and the mean is of the changes' sizes, in the principal value whose axis lies nearest to that of HSE06's largest.", "DD-PBE0": {"overlap_of_the_atoms'_spins": 0.99, "shells_with_the_same_sign_of_a": "5 of 5", "same_strongest_shell": true, "mean_change_in_the_largest_principal_value_percent": 3}, "r²SCAN": {"overlap_of_the_atoms'_spins": 0.99, "shells_with_the_same_sign_of_a": "5 of 5", "same_strongest_shell": true, "mean_change_in_the_largest_principal_value_percent": 13}, "PBEsol": {"overlap_of_the_atoms'_spins": 0.95, "shells_with_the_same_sign_of_a": "5 of 5", "same_strongest_shell": true, "mean_change_in_the_largest_principal_value_percent": 10}}, "host_crystal": {"space_group": "Fm-3m", "primitive_cell_Å": ["2.1019 -2.1019 0.0000", "-2.1019 0.0000 -2.1019", "2.1019 2.1019 0.0000"], "supercell_matrix": [[1, 4, 5], [-1, -2, 3], [3, -2, -1]], "nearest_image_Å": 12.6}, "run_times": ["a rough start in PBEsol or PBEsol+U, an HSE06 relaxation, and the couplings in HSE06 and then in the three other methods, in VASP (160 atoms): 5,413 s on 16 vCPUs (AMD EPYC)."]}